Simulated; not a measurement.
{"material": "amorphous SiO₂/largely crystalline HfO₂ with an oxide layer of 75% Gd and 25% V", "family": "dipole layers between amorphous silica and largely crystalline hafnia", "design": {"dopant": "V", "codopant": "Gd", "share": 75}, "added_cations_1e14_per_cm2": {"Gd": 5.44, "V": 1.81}, "method": "Learned potentials made this structure. NEP89 quenched the two films, and PET-MAD relaxed them, and then, with every mass set to 25 u, melted the middle of the stack at 5000 K, held it at 3200 K for 4.5 ps, cooled it to 1400 K in 9 ps and then to 100 K, and relaxed it. r²SCAN in VASP at 420 eV (PAW, Γ point, dipole correction) then relaxed it for up to 12 steps, towards 0.12 eV/Å. Atoms tagged 0 stayed where the potentials put them, and those tagged 2 moved as one body. A threshold shift is the vacuum step of a blank, which is the same stack with a layer of HfO₂, less this stack's. The learned potential is poor for open 4f shells, so it melted Y in place of Gd, and only the DFT relaxation tells the two apart. There Gd is trivalent, with its 4f electrons held in the core, so their levels are left out of the gap. Our DFT code has no PAW file of Eu, Gd or Yb with 4f in the core, so VASP calculated these cells. The undoped ones are our DFT code's.", "check_against_measurements": "This method missed its check: for six elements, differences between mean shifts were 0.32 V off, where 0.25 was allowed and predicting no change gives 0.44. That supports a large change's direction, and not its size. The other quantities are unchecked. Measured with Gd alone, in other stacks: about −0.35 V from a cap of unknown dose, though +0.11 V without the gate's silicon overlayer (Caraveo-Frescas et al., Applied Physics Letters, 2012). No measured shift was compared for V.", "limits": "There is no silicon channel, gate metal or fixed charge, and the layer was put at the interface by hand. The potentials have no explicit long-range electrostatics. PET-MAD's energies favour large dipoles more than r²SCAN's do, so it probably exaggerates differences between layers. The slab's free faces can set its gap. The melt's height is fixed by an assumed volume for each oxide, which the added thickness mostly repeats.", "note": "This is one small glass. Its step scatters from glass to glass by 0.6 to 1.2 V, depending on the layer, so only the mean of many is a prediction. A state's shares are of its weight inside VASP's PAW spheres, and another division would give other shares.", "zero_of_the_shifts": "The blank only adds HfO₂ to HfO₂, which should shift nothing, yet its vacuum step lies 0.26 ± 0.05 V from that of the stack with no layer, for an unknown cause. So the zero of these shifts is unsure by about that much, and those from the blank were mostly more negative than the measured ones.", "threshold_shift_of_all_cells_V": {"mean": -0.349, "standard_error": 0.066, "cells": 128, "mean_from_the_stack_with_no_layer": -0.084}, "r2SCAN": {"vacuum_step_hafnia_less_silica_eV": -1.24, "slab_gap_eV": 2.089, "highest_filled_state_shares": {"O": 0.96, "Si": 0.01, "Hf": 0.0, "Gd": 0.03, "V": 0.0}, "lowest_empty_state_shares": {"O": 0.17, "Si": 0.0, "Hf": 0.03, "Gd": 0.01, "V": 0.78}, "threshold_shift_V": -0.368, "largest_force_left_eV_per_angstrom": 0.112, "dopants": {"Gd": {"effective_coordination_number": 5.06, "oxygen_bond_angstrom": 2.272, "share_of_its_oxygens_on_Si": 0.58, "share_of_its_oxygens_on_Hf": 0.46}, "V": {"effective_coordination_number": 3.95, "oxygen_bond_angstrom": 1.752, "share_of_its_oxygens_on_Si": 0.22, "share_of_its_oxygens_on_Hf": 0.44}}, "Si_O_Si_bridges": 40, "oxygens_on_one_Si": 16, "O_O_bonds": 0}, "structure_from_the_learned_potentials": {"cell_angstrom": [10.5, 10.5, 29.0], "elements": "O O O Si O Si O Si O O O Si Si O Si O Si O O Si O O O Si Si O O O Si Si O Si O Si O Si O Si O Si O O Si O Si O O O O Si O O O O O O O O O O Si O Si O Si O O O O O Si O Hf Hf O Hf O O O O O O Hf O Hf Hf O Hf O Hf O O O O O Hf Hf Hf O O Hf O Hf O O O O Hf Hf O O O Hf O O O Hf O O Hf O O O Hf O O O O O O Hf O Hf O O O Hf O O Hf O O Hf O O O O O Gd Gd O V O O O Gd O O O Gd O Gd O V O Gd", "tags": "1110100110100011111010010000001110010101011001001011010100111100100011102221121221221211112211121112121211212121221211222122212121112122121212211111111111111111111111", "positions_angstrom": [[2.67, 5.93, 10.005], [1.405, 9.251, 10.216], [4.394, 0.19, 9.754], [3.048, 6.274, 8.458], [6.167, 6.464, 10.119], [3.704, 4.766, 5.993], [3.866, 1.414, 7.504], [0.769, 3.19, 15.324], [2.166, 7.899, 12.971], [5.513, 8.206, 5.379], [7.717, 5.918, 12.287], [8.765, 9.824, 6.311], [5.03, 0.634, 8.32], [2.208, 0.648, 5.555], [3.733, 8.238, 13.174], [2.371, 2.81, 15.493], [5.735, 7.561, 8.953], [8.689, 7.397, 10.454], [8.273, 1.538, 9.902], [8.962, 6.721, 6.502], [6.105, 0.788, 11.494], [8.94, 5.704, 7.782], [10.147, 10.12, 5.467], [2.193, 4.82, 11.141], [7.987, 1.631, 8.298], [7.657, 6.452, 5.532], [0.04, 3.918, 8.939], [5.44, 9.821, 7.429], [5.764, 9.775, 5.822], [8.961, 4.293, 8.579], [4.487, 9.094, 11.996], [8.274, 8.974, 10.076], [0.77, 1.251, 9.218], [3.611, 1.467, 5.903], [2.461, 5.691, 5.39], [3.851, 5.382, 13.783], [8.666, 0.412, 7.501], [7.706, 1.003, 11.388], [1.766, 6.825, 7.637], [0.631, 10.111, 9.118], [6.324, 6.992, 7.576], [8.214, 4.716, 10.023], [4.615, 0.162, 11.397], [6.371, 1.542, 8.371], [6.106, 6.777, 5.97], [8.124, 2.005, 12.539], [8.414, 3.063, 7.649], [5.112, 5.533, 5.567], [9.74, 7.478, 13.291], [1.471, 6.856, 6.028], [6.765, 8.81, 9.415], [9.585, 9.48, 9.296], [4.819, 0.511, 5.227], [0.774, 5.456, 11.641], [8.879, 8.308, 6.907], [3.664, 0.984, 12.389], [3.632, 4.993, 7.614], [3.628, 3.132, 5.581], [3.266, 4.739, 12.396], [10.421, 2.597, 11.282], [8.367, 6.695, 13.639], [4.518, 6.821, 13.398], [1.202, 9.896, 5.973], [1.726, 8.403, 5.494], [7.648, 6.126, 10.666], [1.096, 9.805, 7.578], [4.09, 7.516, 8.657], [7.354, 10.024, 5.494], [8.823, 5.375, 14.473], [2.16, 3.408, 10.328], [0.714, 2.724, 9.932], [10.402, 6.494, 5.761], [4.084, 9.431, 23.339], [9.341, 9.426, 23.352], [5.231, 0.678, 23.773], [3.036, 9.421, 19.574], [1.656, 4.12, 20.142], [0.304, 2.426, 21.955], [1.534, 9.572, 18.198], [5.556, 5.93, 21.954], [5.227, 4.18, 23.769], [2.708, 5.52, 14.954], [4.08, 5.927, 23.339], [8.087, 2.426, 21.768], [5.458, 0.773, 17.764], [1.422, 0.678, 22.237], [6.844, 0.74, 20.138], [0.212, 7.991, 18.039], [0.331, 4.387, 16.386], [8.667, 6.031, 19.724], [0.307, 9.427, 21.956], [8.082, 5.929, 21.768], [1.666, 0.534, 20.168], [9.411, 4.092, 19.775], [4.324, 2.718, 17.781], [1.417, 7.676, 22.233], [5.689, 5.85, 19.192], [3.256, 2.637, 19.56], [7.585, 5.891, 18.029], [2.791, 0.682, 23.712], [0.372, 0.732, 18.62], [10.484, 7.672, 23.767], [2.618, 5.963, 19.638], [5.226, 7.678, 23.77], [6.878, 4.29, 20.086], [4.151, 7.264, 19.397], [8.045, 0.678, 23.73], [3.686, 4.241, 16.503], [4.081, 2.427, 23.341], [4.128, 0.715, 19.438], [2.83, 5.924, 21.75], [9.355, 7.969, 19.614], [1.418, 4.176, 22.234], [2.836, 9.438, 21.752], [0.152, 6.038, 18.717], [5.562, 9.431, 21.96], [8.098, 2.447, 19.625], [9.582, 2.366, 17.998], [2.787, 4.179, 23.708], [9.339, 2.423, 23.351], [0.302, 5.925, 21.951], [9.725, 7.524, 16.38], [8.041, 7.678, 23.725], [6.672, 4.178, 22.25], [10.484, 4.175, 23.769], [7.189, 1.942, 17.828], [2.834, 2.425, 21.751], [6.803, 9.589, 17.933], [2.788, 7.68, 23.702], [9.358, 0.731, 19.936], [8.053, 9.601, 19.57], [2.415, 5.011, 17.822], [9.336, 5.924, 23.35], [6.881, 7.41, 20.101], [8.041, 4.177, 23.724], [8.091, 9.435, 21.769], [0.437, 4.028, 18.396], [10.488, 0.675, 23.772], [1.689, 7.78, 20.039], [6.676, 0.679, 22.254], [1.643, 2.335, 18.318], [5.561, 2.428, 21.961], [6.671, 7.679, 22.251], [8.219, 9.906, 11.406], [7.317, 7.397, 14.679], [3.977, 9.41, 17.559], [7.785, 3.272, 15.648], [4.942, 4.514, 14.692], [9.343, 3.76, 12.559], [0.55, 6.23, 14.952], [0.525, 3.915, 13.93], [8.53, 1.981, 16.343], [8.012, 0.576, 15.62], [10.244, 1.948, 15.618], [3.845, 9.041, 14.651], [0.656, 7.674, 11.469], [1.863, 7.727, 16.438], [9.489, 9.766, 17.844], [5.167, 5.439, 17.245], [6.964, 5.326, 15.906], [5.087, 0.873, 15.888], [8.046, 8.981, 16.199], [2.047, 10.46, 15.785], [2.89, 9.1, 16.215], [4.186, 4.541, 19.806], [3.527, 1.107, 14.5]]}, "structure_after_r2SCAN": {"cell_angstrom": [10.5, 10.5, 29.0], "elements": "O O O Si O Si O Si O O O Si Si O Si O Si O O Si O O O Si Si O O O Si Si O Si O Si O Si O Si O Si O O Si O Si O O O O Si O O O O O O O O O O Si O Si O Si O O O O O Si O Hf Hf O Hf O O O O O O Hf O Hf Hf O Hf O Hf O O O O O Hf Hf Hf O O Hf O Hf O O O O Hf Hf O O O Hf O O O Hf O O Hf O O O Hf O O O O O O Hf O Hf O O O Hf O O Hf O O Hf O O O O O Gd Gd O V O O O Gd O O O Gd O Gd O V O Gd", "tags": "1110100110100011111010010000001110010101011001001011010100111100100011102221121221221211112211121112121211212121221211222122212121112122121212211111111111111111111111", "positions_angstrom": [[2.611, 5.946, 9.984], [1.559, 9.371, 10.187], [4.364, 0.126, 9.684], [3.048, 6.274, 8.458], [6.143, 6.444, 10.094], [3.704, 4.766, 5.993], [3.866, 1.414, 7.504], [1.021, 3.132, 15.084], [2.272, 7.74, 12.883], [5.513, 8.206, 5.379], [7.758, 5.879, 12.2], [8.765, 9.824, 6.311], [5.03, 0.634, 8.32], [2.208, 0.648, 5.555], [3.852, 8.108, 13.019], [2.625, 2.798, 15.276], [5.732, 7.566, 8.946], [8.69, 7.314, 10.315], [8.284, 1.468, 9.89], [8.962, 6.721, 6.502], [6.11, 0.685, 11.397], [8.94, 5.704, 7.782], [10.147, 10.12, 5.467], [2.229, 4.777, 11.112], [7.987, 1.631, 8.298], [7.657, 6.452, 5.532], [0.04, 3.918, 8.939], [5.44, 9.821, 7.429], [5.764, 9.775, 5.822], [8.961, 4.293, 8.579], [4.523, 8.995, 11.827], [8.312, 8.912, 10.028], [0.752, 1.282, 9.132], [3.611, 1.467, 5.903], [2.461, 5.691, 5.39], [4.095, 5.28, 13.544], [8.666, 0.412, 7.501], [7.714, 0.891, 11.351], [1.766, 6.825, 7.637], [0.687, 10.149, 9.108], [6.324, 6.992, 7.576], [8.164, 4.654, 9.981], [4.619, 0.068, 11.292], [6.371, 1.542, 8.371], [6.106, 6.777, 5.97], [8.112, 1.833, 12.55], [8.414, 3.063, 7.649], [5.112, 5.533, 5.567], [9.793, 7.618, 13.003], [1.471, 6.856, 6.028], [6.788, 8.798, 9.386], [9.681, 9.416, 9.33], [4.819, 0.511, 5.227], [0.872, 5.454, 11.716], [8.879, 8.308, 6.907], [3.653, 0.905, 12.236], [3.632, 4.993, 7.614], [3.628, 3.132, 5.581], [3.443, 4.63, 12.207], [10.389, 2.566, 11.226], [8.526, 6.728, 13.422], [4.716, 6.724, 13.127], [1.202, 9.896, 5.973], [1.726, 8.403, 5.494], [7.633, 6.078, 10.592], [1.096, 9.805, 7.578], [4.09, 7.516, 8.657], [7.354, 10.024, 5.494], [9.132, 5.453, 14.226], [2.154, 3.386, 10.281], [0.706, 2.718, 9.9], [10.402, 6.494, 5.761], [4.285, 9.42, 22.943], [9.541, 9.416, 22.955], [5.431, 0.668, 23.377], [3.221, 9.435, 19.228], [1.875, 4.128, 19.784], [0.505, 2.416, 21.558], [1.772, 9.566, 17.798], [5.757, 5.919, 21.558], [5.427, 4.17, 23.372], [2.976, 5.455, 14.722], [4.281, 5.917, 22.942], [8.287, 2.416, 21.372], [5.725, 0.744, 17.534], [1.622, 0.668, 21.84], [7.051, 0.757, 19.727], [0.429, 7.977, 17.67], [0.559, 4.366, 16.08], [8.903, 6.032, 19.364], [0.508, 9.417, 21.56], [8.282, 5.919, 21.371], [1.824, 0.482, 19.785], [9.627, 4.098, 19.445], [4.575, 2.682, 17.458], [1.617, 7.666, 21.836], [5.909, 5.841, 18.87], [3.474, 2.653, 19.201], [7.81, 5.867, 17.7], [2.991, 0.672, 23.315], [0.586, 0.73, 18.224], [10.684, 7.662, 23.37], [2.843, 5.966, 19.27], [5.427, 7.668, 23.373], [7.088, 4.254, 19.715], [4.376, 7.229, 19.053], [8.245, 0.668, 23.333], [3.923, 4.23, 16.234], [4.282, 2.417, 22.944], [4.311, 0.721, 19.131], [3.03, 5.914, 21.353], [9.57, 7.962, 19.251], [1.618, 4.166, 21.837], [3.036, 9.428, 21.355], [0.348, 6.033, 18.356], [5.762, 9.42, 21.563], [8.325, 2.472, 19.257], [9.794, 2.392, 17.678], [2.988, 4.169, 23.311], [9.539, 2.413, 22.954], [0.502, 5.914, 21.554], [9.968, 7.553, 16.011], [8.242, 7.668, 23.328], [6.873, 4.168, 21.854], [10.684, 4.164, 23.372], [7.421, 2.001, 17.432], [3.035, 2.415, 21.354], [7.054, 9.588, 17.632], [2.988, 7.67, 23.305], [9.576, 0.746, 19.554], [8.329, 9.611, 19.212], [2.628, 4.956, 17.514], [9.536, 5.914, 22.954], [7.098, 7.381, 19.74], [8.241, 4.167, 23.328], [8.291, 9.425, 21.372], [0.653, 4.032, 18.067], [10.688, 0.665, 23.375], [1.899, 7.773, 19.656], [6.877, 0.669, 21.857], [1.858, 2.328, 17.992], [5.761, 2.418, 21.564], [6.872, 7.669, 21.855], [8.233, 9.806, 11.378], [7.436, 7.324, 14.477], [4.224, 9.376, 17.316], [8.178, 3.273, 15.147], [5.184, 4.385, 14.413], [9.298, 3.621, 12.631], [0.826, 6.218, 14.523], [0.745, 3.775, 13.666], [8.779, 1.975, 16.019], [8.302, 0.577, 15.257], [10.558, 1.847, 15.421], [4.048, 8.886, 14.483], [0.764, 7.678, 11.258], [2.092, 7.639, 16.212], [9.722, 9.755, 17.51], [5.379, 5.434, 16.944], [7.203, 5.263, 15.629], [5.418, 0.72, 15.66], [8.239, 8.978, 15.845], [2.264, 10.43, 15.481], [3.078, 9.059, 16.015], [4.404, 4.529, 19.458], [3.794, 1.114, 14.333]]}, "run_times": ["melt and quench of 2 cells with the learned potential PET-MAD, 64 runs (166 atoms): 2,123 to 7,068 s each on 4 vCPUs (AMD EPYC, Intel Xeon).", "r²SCAN relaxation in VASP, 128 runs (166 atoms): 1,186 to 7,533 s each on 16 vCPUs (AMD EPYC, Intel Xeon).", "HSE06 single point in VASP, 4 runs (166 atoms): 1,596 to 2,105 s each on 16 vCPUs (AMD EPYC)."]}